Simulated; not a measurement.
{"formula": "CsBr", "space_group": "Pm-3m", "property": "the optical frequencies, with the atoms that move in each", "method": {"name": "lattice dynamics at Γ, starting from the crystal as relaxed in optB88-vdW", "program": "VASP 6.6.1", "run_in": "optB88-vdW", "as_run": ["VASP calculated the vibrations at Γ from displacements in optB88-vdW, for the relaxed crystal."], "in_general": "The harmonic frequencies at the zone centre of the primitive cell are calculated in the ground state's own method and magnetic order, for a metal or an insulator. They leave out the longitudinal shift, anharmonicity and the rest of the zone, so they can't show that a crystal is stable. Against 15 or more crystals' measurements, r²SCAN's and HSE06's highest frequency was typically 2 or 3% off, more if soft. Our DFT code gives the force constants, or VASP the forces on displaced atoms, from which our own scripts take them. The scripts impose the crystal's symmetry and the acoustic sum rule, and find the modes."}, "notes": ["VASP calculated the vibrations at Γ from displacements in optB88-vdW, for the relaxed crystal."], "structure": {"cell": {"a": 4.279}, "sites": [["Cs", "1a", 0, 0, 0], ["Br", "1b", 0.5, 0.5, 0.5]], "relaxed_in": "optB88-vdW", "starting_structure": "a measured one from the Crystallography Open Database"}, "values": {"lowest_optical_vibration_at_Γ_in_cm⁻¹": 75, "highest_vibration_at_Γ_without_the_longitudinal_shift_in_cm⁻¹": 75}, "notes_on_the_results": {"notes": ["Optical vibrations at Γ in cm⁻¹: 75 (×3). Its kinetic energy is 62% Br and 38% Cs. In a polar crystal these are the transverse frequencies.", "Each element's frequency in cm⁻¹, if one of its atoms moved in every primitive cell, all in step, with the other atoms held, as a root mean square over sites and directions: Cs 46 and Br 60. The root mean square of all the frequencies at Γ, with the three acoustic ones as zero, is 53 cm⁻¹."]}, "run_times": {"this_calculation": ["VASP, optB88-vdW forces in one displaced cell for Γ phonons, 2 runs (2 atoms, 108 k-points): 20 to 24 s each on 16 vCPUs."]}}